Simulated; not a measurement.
{"series": "The antiphase boundary on (1 1 0) in zinc-blende AlSb, by normal strain", "what_changes": "the normal strain", "about": "These values are gathered from the members' own records, and the series may have further members that aren't given here. A pair of members is compared in the methods that have both. The methods disagree on it if two put it in opposite orders, each by more than any stated margin, and it's otherwise too close to tell if one is within that margin. Signs are counted likewise. A percentage is null where the mean size is within the margin. Agreement between methods doesn't show that they're right.", "quantities": [{"quantity": "the fault's energy, in mJ/m²", "methods_and_checks": [{"for": ["−3% of normal strain", "+3% of normal strain"], "about": "r²SCAN relaxed a member in our DFT code, with plane waves and PAW, and any other functional is a single point on that structure, scaled to its own volume but for HSE06 and TASK. The strain lies along the normal, with the plane's lattice held, and the crystal free to shear. Every functional's energy is at r²SCAN's constant normal stress, and counts the work done against that, which is most of the strain's effect, so their agreement on it says little. Boundaries of this sort haven't been checked against measurements. The effect of strain or of carriers hasn't been checked against measurements."}, {"for": ["none"], "about": "r²SCAN relaxed a member in our DFT code, with plane waves and PAW, and any other functional is a single point on that structure, scaled to its own volume but for HSE06 and TASK. Boundaries of this sort haven't been checked against measurements."}], "members": [{"member": "−3% of normal strain", "r2SCAN": 463.0, "HSE06": 449.0, "PBEsol": 411.0, "LDA": 430.0, "r2SCAN in VASP": 455.0}, {"member": "none", "r2SCAN": 444.0, "HSE06": 430.0, "PBEsol": 394.0, "LDA": 413.0}, {"member": "+3% of normal strain", "r2SCAN": 425.0, "HSE06": 412.0, "PBEsol": 375.0, "LDA": 394.0}], "agreement": {"margin": 2.0, "all methods": {"on_each_member's_sign": {"agree": 3, "disagree": 0}, "on_each_pair's_order": {"agree": 3, "disagree": 0}}, "HSE06 against r2SCAN": {"on_each_member's_sign": {"agree": 3, "disagree": 0}, "on_each_pair's_order": {"agree": 3, "disagree": 0}, "mean_difference": -13.7, "mean_absolute_difference_as_percent_of_the_mean_size": 3.1, "mean_absolute_difference_in_changes_between_members_as_percent_of_their_mean_size": 2.6}, "PBEsol against r2SCAN": {"on_each_member's_sign": {"agree": 3, "disagree": 0}, "on_each_pair's_order": {"agree": 3, "disagree": 0}, "mean_difference": -50.7, "mean_absolute_difference_as_percent_of_the_mean_size": 11.4, "mean_absolute_difference_in_changes_between_members_as_percent_of_their_mean_size": 5.3}, "LDA against r2SCAN": {"on_each_member's_sign": {"agree": 3, "disagree": 0}, "on_each_pair's_order": {"agree": 3, "disagree": 0}, "mean_difference": -31.7, "mean_absolute_difference_as_percent_of_the_mean_size": 7.1, "mean_absolute_difference_in_changes_between_members_as_percent_of_their_mean_size": 5.3}}}, {"quantity": "the narrowing of the gap in the repeated cell, in eV", "methods_and_checks": [{"for": ["−3% of normal strain", "+3% of normal strain"], "about": "Repeating the fault confines an edge that it doesn't bind, which lessens a narrowing or makes it negative. A lone fault has no such part. r²SCAN relaxed a member in our DFT code, with plane waves and PAW, and any other functional is a single point on that structure, scaled to its own volume but for HSE06 and TASK. Against 12 measured falls of an exciton's energy at stacking faults, HSE06's narrowing had a median error of 23% (0.03 eV). It was within 15% for six of seven faults in 4H-SiC and 78% too large for the (4,1) fault, and 31 to 52% too small in GaN, ZnO and GaAs. Other boundaries' levels weren't checked. Cells half as long again moved five narrowings by 0.02 eV (14%) on average, and more than doubled 3C-SiC's, which is polar. The effect of strain or of carriers hasn't been checked against measurements."}, {"for": ["none"], "about": "Repeating the fault confines an edge that it doesn't bind, which lessens a narrowing or makes it negative. A lone fault has no such part. r²SCAN relaxed a member in our DFT code, with plane waves and PAW, and any other functional is a single point on that structure, scaled to its own volume but for HSE06 and TASK. Against 12 measured falls of an exciton's energy at stacking faults, HSE06's narrowing had a median error of 23% (0.03 eV). It was within 15% for six of seven faults in 4H-SiC and 78% too large for the (4,1) fault, and 31 to 52% too small in GaN, ZnO and GaAs. Other boundaries' levels weren't checked. Cells half as long again moved five narrowings by 0.02 eV (14%) on average, and more than doubled 3C-SiC's, which is polar."}], "members": [{"member": "−3% of normal strain", "HSE06": 0.297, "r2SCAN": 0.307, "TASK": 0.434}, {"member": "none", "HSE06": 0.354, "r2SCAN": 0.371, "TASK": 0.503}, {"member": "+3% of normal strain", "HSE06": 0.299, "r2SCAN": 0.29, "TASK": 0.418}], "agreement": {"margin": 0.01, "all methods": {"on_each_member's_sign": {"agree": 3, "disagree": 0}, "on_each_pair's_order": {"agree": 2, "disagree": 0, "too_close_to_tell": 1}}, "r2SCAN against HSE06": {"on_each_member's_sign": {"agree": 3, "disagree": 0}, "on_each_pair's_order": {"agree": 2, "disagree": 0, "too_close_to_tell": 1}, "mean_difference": 0.006, "mean_absolute_difference_as_percent_of_the_mean_size": 3.8, "mean_absolute_difference_in_changes_between_members_as_percent_of_their_mean_size": 45.6}, "TASK against HSE06": {"on_each_member's_sign": {"agree": 3, "disagree": 0}, "on_each_pair's_order": {"agree": 2, "disagree": 0, "too_close_to_tell": 1}, "mean_difference": 0.135, "mean_absolute_difference_as_percent_of_the_mean_size": 42.6, "mean_absolute_difference_in_changes_between_members_as_percent_of_their_mean_size": 52.6}}}]}